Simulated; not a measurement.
{"formula": "BaSrAl2Si2", "space_group": "P-3m1", "property": "plasma frequency and Fermi velocity", "method": {"name": "r²SCAN", "program": "The DFT code and BoltzTraP2 26.3.1", "known_error": "In our tests on 28 metals, its plasma frequencies missed the measured ones by 13% in the median and were mostly too high, most of all in the magnets Fe and FeSn, at 1.7 and 2.6 times the measured."}, "notes": ["BoltzTraP2 interpolated the bands from 165 irreducible k-points. The sums over the Fermi surface are at 300 K, without spin–orbit coupling. The plasma frequency is Drude's, unscreened. All electrons are taken to have one mean free path λ, which isn't calculated. Correlations that make electrons heavier are left out."], "values": {"plasma_frequency_eV": 3.52, "rms_fermi_velocity_1e5_m_per_s": 5.43, "resistivity_times_mean_free_path_1e-16_ohm_m2": 22.0, "lowest_plasma_frequency_eV": 2.55, "highest_plasma_frequency_eV": 3.92, "resistivity_times_mean_free_path_along_best_axis_1e-16_ohm_m2": 17.9, "resistivity_times_mean_free_path_along_worst_axis_1e-16_ohm_m2": 40.0}, "structure": {"cell": {"a": 4.269, "c": 10.034}, "sites": [["Ba", "1a", 0, 0, 0], ["Sr", "1b", 0, 0, 0.5], ["Al", "2d", "1/3", "2/3", 0.2564], ["Si", "2d", "1/3", "2/3", 0.7343]], "relaxed_in": "r²SCAN", "starting_structure": "a calculated one from the Alexandria database"}, "ground_state": {"method": "r²SCAN", "program": "dft", "energy_above_hull_meV_per_atom": 1, "magnetic_order": "none"}, "notes_on_the_results": {"notes": ["The plasma frequency is 3.92 eV in the ab plane and 2.55 along c, with a root mean square of 3.52. On their own k-mesh, these sums have 0.42 states per eV and atom at the Fermi level.", "The resistivity times λ is 17.9 × 10⁻¹⁶ Ω m² in the ab plane and 40.0 along c, with a harmonic mean of 22.0."]}, "run_times": {"this_property": ["r²SCAN single point with band energies, 2 runs (6 atoms, 324 k-points): 11 s (bands at 68 k-points) and 16 s (bands at 165 k-points) on 4 vCPUs (AMD EPYC).", "r²SCAN single point with band energies (6 atoms, 324 k-points, bands at 320 k-points): 7 s on 16 vCPUs (AMD EPYC).", "BoltzTraP2, band interpolation and Boltzmann transport, 2 runs (6 atoms, 3 bands): 3 s (68 irreducible k-points) and 4 s (165 irreducible k-points) on 4 vCPUs (Intel Xeon).", "Together these used 4.1 vCPU-minutes."]}}